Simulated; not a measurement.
{"formula": "NbRu", "space_group": "P4/mmm", "property": "orbital make-up of the electronic states", "method": {"name": "r²SCAN, with Löwdin's projections of the states", "program": "our DFT code", "known_error": "In our tests on 61 crystals, our DFT code and VASP agreed within 0.05 eV on a centre and 1 point on a share nine times in ten, but another choice of orbitals often changes a share by 10 to 60% of itself, and typically moves a centre by 0.1 eV, or by 0.3 for an early metal's d and 0.7 for a metal's p."}, "notes": ["Our DFT code projects the states on free atoms' orbitals, made orthogonal by Löwdin's method, and our own script averages over energy, so counts and shares are approximate.", "A shell's centre is the mean energy of the middle 80% of its filled states, over all its element's atoms, and its marks are the means around their 10% and 90% points. Its count includes its share of the bonds, so a formally empty shell has one too.", "Energies are from the Fermi level, and states are counted down to −12 eV, or −17 for Nb 4d. A shell may have gaps between its marks, so its centre is a mean and needn't be a level. Weight in a distant band can pull a mark far out, and the centre too.", "Densities of states are of both spins, and are converged to about 5%, except beside narrow peaks and in dips. Those at the Fermi level are averaged over about 0.1 eV, so beside a steep edge they take in its tail.", "The rest of the states lies in shells that aren't named, such as most elements' outer s, or in no orbital, as between the atoms. Most metals' empty p shells aren't projected on, so their neighbours' counts and shares take in part of that weight."], "caution": "The crystal's structure or ground state is in some doubt; see the notes after the results.", "values": {"filled_shells": {"Nb 4d": {"electrons_per_atom": 4.0, "centre_eV": -3.36, "lower_mark_eV": -5.3, "upper_mark_eV": -0.6}, "Ru 4d": {"electrons_per_atom": 7.3, "centre_eV": -3.43, "lower_mark_eV": -5.1, "upper_mark_eV": -1.4}}, "states_at_the_fermi_level_per_eV_per_atom": 1.14, "mean_states_per_eV_per_atom_in_ranges_from_the_fermi_level": {"−1.5 to 0 eV": 0.49, "−0.3 to 0 eV": 0.93, "0 to 0.3 eV": 1.34, "0 to 1.5 eV": 1.5}, "shares_at_the_fermi_level_percent": {"Nb 4d": 56, "Ru 4d": 38, "the rest": 6}, "states_at_the_fermi_level_per_eV_per_atom_of_its_element": {"Nb 4d": 1.27, "Ru 4d": 0.87}}, "structure": {"cell": {"a": 3.22, "c": 3.05}, "sites": [["Nb", "1a", 0, 0, 0], ["Ru", "1d", 0.5, 0.5, 0.5]], "relaxed_in": "r²SCAN", "starting_structure": "a calculated one from the Materials Project"}, "ground_state": {"method": "r²SCAN", "program": "our DFT code", "energy_above_hull_meV_per_atom": 94, "magnetic_order": "ferromagnetic"}, "notes_on_the_results": {"notes": ["Within 1.5 eV of the Fermi level the density of states, per eV and atom and averaged over about 0.1 eV, is highest (1.69) at +0.50 eV. Within 1.5 eV of the Fermi level it is lowest (0.25) at −0.85 eV.", "The remaining notes are on the crystal's structure and ground state.", "The crystal's relaxation began in space group Pm-3m with 2 atoms in the primitive cell, and didn't keep that symmetry.", "The crystal lies 94 meV per atom above another structure of this formula, one built by analogy with a form of Nb₅VRu₆, in space group Immm.", "DFT often gives a metal weak moments that the real one lacks, so this one's may not be real.", "The ground state leaves out spin–orbit coupling, which is strong on Ru, and can change or remove the moments, and with them the order and any gap."]}, "run_times": {"this_property": ["Our DFT code, r²SCAN single point with density of states, 2 runs (8 atoms, 2,400-point k-mesh for the density of states, spin-polarised): 27 s (363 k-points) and 41 s (1,445 k-points) on 16 vCPUs (AMD EPYC)."]}}